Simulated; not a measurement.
{"formula": "CaPbO3", "space_group": "Pnma", "property": "orbital make-up of the electronic states", "method": {"name": "r²SCAN, with Löwdin's projections of the states", "program": "our DFT code", "known_error": "In our tests on 61 crystals, our DFT code and VASP agreed within 0.05 eV on a centre and 1 point on a share nine times in ten, but another choice of orbitals often changes a share by 10 to 60% of itself, and typically moves a centre by 0.1 eV, or by 0.3 for an early metal's d and 0.7 for a metal's p."}, "notes": ["Our DFT code projects the states on free atoms' orbitals, made orthogonal by Löwdin's method, and our own script averages over energy, so counts and shares are approximate.", "A shell's centre is the mean energy of the middle 80% of its filled states, over all its element's atoms, and its marks are the means around their 10% and 90% points. Its count includes its share of the bonds, so a formally empty shell has one too.", "What a shell has below the lowest energy that is counted, as in the 2s bands of N, O and F, is left out, so its count can be short.", "Energies are from the valence-band top, and states are counted down to −12 eV, or −17 for Pb 6s. A shell may have gaps between its marks, so its centre is a mean and needn't be a level. Weight in a distant band can pull a mark far out, and the centre too.", "The shares of the highest filled and the lowest empty state are means over any states that are degenerate with them. Those within 0.3 eV can differ, since a flatter band nearby can outweigh that state.", "The rest of the states lies in shells that aren't named, such as most elements' outer s, or in no orbital, as between the atoms. Most metals' empty p shells aren't projected on, so their neighbours' counts and shares take in part of that weight.", "The empty d shell of Ca is projected on for the shares, and not for the counts.", "The d shell of Ca is wide enough to take in part of the neighbours' states, so its weight in the filled states can be too high.", "These states are calculated without spin–orbit coupling, which would split Pb 6p.", "The remaining notes are on the crystal's structure and ground state.", "A real form can lie above another if it is made at high pressure or temperature. DFT can also misrank two forms, as r²SCAN puts rutile above anatase, and hcp Co above bcc.", "The gap in r²SCAN is typically 20 to 30% too narrow, by our tests."], "values": {"filled_shells": {"Pb 6s": {"electrons_per_atom": 0.9, "centre_eV": -6.68, "lower_mark_eV": -8.8, "upper_mark_eV": -4.6}, "Pb 6p": {"electrons_per_atom": 0.9, "centre_eV": -2.95, "lower_mark_eV": -4.4, "upper_mark_eV": -1.7}, "O 2p": {"electrons_per_atom": 5.1, "centre_eV": -1.46, "lower_mark_eV": -4.0, "upper_mark_eV": -0.4}}, "shares_within_0.3_eV_of_the_valence_band_top_percent": {"O 2p": 94, "Ca 3d": 1, "the rest": 4}, "shares_within_0.3_eV_of_the_conduction_band_bottom_percent": {"O 2p": 55, "Pb 6s": 24, "Ca 3d": 1, "Pb 6p": 1, "the rest": 20}, "shares_of_the_highest_filled_state_percent": {"O 2p": 94, "the rest": 6}, "shares_of_the_lowest_empty_state_percent": {"O 2p": 55, "Pb 6s": 21, "the rest": 24}}, "structure": {"cell": {"a": 5.91, "b": 8.172, "c": 5.664}, "sites": [["Ca", "4c", 0.0607, 0.25, 0.4819], ["Pb", "4a", 0, 0, 0], ["O", "4c", 0.4406, 0.25, 0.6267], ["O", "8d", 0.1953, 0.5666, 0.6904]], "relaxed_in": "r²SCAN", "starting_structure": "a calculated one from the Materials Project"}, "ground_state": {"method": "r²SCAN", "program": "our DFT code", "energy_above_hull_meV_per_atom": 17, "magnetic_order": "none"}, "notes_on_the_results": {"notes": ["The remaining notes are on the crystal's structure and ground state.", "The crystal lies 17 meV per atom above another structure of this formula, one from OQMD in space group R-3."]}, "run_times": {"this_property": ["Our DFT code, r²SCAN single point with density of states, 2 runs (20 atoms, 75 k-points, 700-point k-mesh for the density of states): 27 to 31 s each on 16 vCPUs (AMD EPYC).", "Of these, the runs added for the analysis of the shells (methods run: r²SCAN) used 7.2 vCPU-minutes.", "Of these, the runs added for the analysis of the band edges (methods run: r²SCAN) used 8.3 vCPU-minutes.", "A calculation may also rest on runs that weren't added for it."]}}